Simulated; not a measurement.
{"formula": "Mg2Cd2Te3Se", "space_group": "C2", "property": "second-order optical susceptibility", "method": {"name": "r²SCAN perturbation theory to third order, for the electrons at low frequency with the ions held, on the structure from r²SCAN+rVV10", "program": "The DFT code, with our own scripts for the figures over directions", "known_error": "In our tests on 17 crystals with gaps over 1.5 eV in r²SCAN, a main entry was typically 15% from the one measured with infrared light and at worst 3 times it, in NaNO₂, and small entries were far rougher."}, "notes": ["The response has local fields but no excitons, and keeps r²SCAN's own gap, which is about 2.0 eV on its k-mesh, though a mesh can miss the band edges.", "d is half of χ⁽²⁾, in Voigt's notation with x along a, y along b and z normal to both. Symmetry, and Kleinman's at low frequency, gives the entries that aren't listed, and all change sign in the inverted crystal.", "A powder's d is Kurtz and Perry's root mean square over orientations, which ignores phase matching. The largest d is a size, without its sign.", "Miller's ratio is the powder's d over the cube of the mean linear susceptibility.", "The values leave out spin–orbit coupling.", "The remaining notes are on the crystal's structure and ground state.", "The gap in r²SCAN+rVV10 is typically 20 to 30% too narrow, by our tests.", "With spin–orbit coupling a gap in r²SCAN+rVV10 is usually too narrow, so it needn't be nearer the real one than the gap without."], "values": {"powder_d_pm_per_V": 20.2, "largest_d_with_pump_and_harmonic_polarised_alike_pm_per_V": 28.0, "light_polarised_for_that_d": "at θ = 39° from z and φ = 68° from x", "d_pm_per_V": {"d23": 20.1, "d16": -19.6, "d14": 13.3, "d22": 0.23}, "refractive_indices_for_light_polarised": {"at θ = 42° from z and φ = 180° from x": 2.417, "along b": 2.418, "at θ = 48° from z and φ = 0° from x": 2.421}, "miller_ratio_pm_per_V": 0.177}, "structure": {"cell": {"a": 14.217, "b": 6.359, "c": 6.354, "beta": 116.51}, "sites": [["Mg", "4c", 0.1182, 0, 0.3837], ["Cd", "4c", 0.1219, 0.5252, 0.8632], ["Te", "2a", 0, 0.2572, 0], ["Te", "4c", 0.2498, 0.2652, 0.7406], ["Se", "2b", 0, 0.77, 0.5]], "relaxed_in": "r²SCAN+rVV10", "starting_structure": "a calculated one from the Open Quantum Materials Database"}, "ground_state": {"method": "r²SCAN+rVV10", "program": "dft", "energy_above_hull_meV_per_atom": 42, "magnetic_order": "none"}, "run_times": {"this_property": ["r²SCAN DFPT Raman tensors and χ⁽²⁾ with their ground state (8 atoms, 4×4×4 k-mesh, 7×7×7 k-mesh for the density and further k-points of its own for the field's response): 9.6 min on 16 vCPUs (AMD EPYC)."]}}